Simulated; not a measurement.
{"formula": "Ru4AlGe3", "space_group": "P4/mmm", "property": "orbital make-up of the electronic states", "method": {"name": "r²SCAN, with Löwdin's projections of the states", "program": "our DFT code", "known_error": "In our tests on 61 crystals, our DFT code and VASP agreed within 0.05 eV on a centre and 1 point on a share nine times in ten, but another choice of orbitals often changes a share by 10 to 60% of itself, and typically moves a centre by 0.1 eV, or by 0.3 for an early metal's d and 0.7 for a metal's p."}, "notes": ["Our DFT code projects the states on free atoms' orbitals, made orthogonal by Löwdin's method, and our own script averages over energy, so counts and shares are approximate.", "A shell's centre is the mean energy of the middle 80% of its filled states, over all its element's atoms, and its marks are the means around their 10% and 90% points. Its count includes its share of the bonds, so a formally empty shell has one too.", "Energies are from the Fermi level, and states are counted down to −12 eV, or −17 for Al 3p, Ge 4s and Ge 4p. A shell may have gaps between its marks, so its centre is a mean and needn't be a level. Weight in a distant band can pull a mark far out, and the centre too.", "Densities of states are of both spins, and are converged to about 5%, except beside narrow peaks and in dips. Those at the Fermi level are averaged over about 0.1 eV, so beside a steep edge they take in its tail.", "The rest of the states lies in shells that aren't named, such as most elements' outer s, or in no orbital, as between the atoms. Most metals' empty p shells aren't projected on, so their neighbours' counts and shares take in part of that weight."], "structure": {"cell": {"a": 3.001, "c": 11.982}, "sites": [["Ru", "2g", 0, 0, 0.1278], ["Ru", "2g", 0, 0, 0.3752], ["Al", "1c", 0.5, 0.5, 0], ["Ge", "1d", 0.5, 0.5, 0.5], ["Ge", "2h", 0.5, 0.5, 0.2447]], "relaxed_in": "r²SCAN", "starting_structure": "a calculated one from the Alexandria database"}, "values": {"filled_shells": {"Ru 4d": {"electrons_per_atom": 7.6, "centre_eV": -2.58, "lower_mark_eV": -5.8, "upper_mark_eV": -0.8}, "Al 3p": {"electrons_per_atom": 2.0, "centre_eV": -4.12, "lower_mark_eV": -8.2, "upper_mark_eV": -1.3}, "Ge 4s": {"electrons_per_atom": 1.3, "centre_eV": -9.85, "lower_mark_eV": -11.8, "upper_mark_eV": -4.3}, "Ge 4p": {"electrons_per_atom": 2.5, "centre_eV": -4.75, "lower_mark_eV": -8.5, "upper_mark_eV": -1.6}}, "states_at_the_fermi_level_per_eV_per_atom": 0.2, "mean_states_per_eV_per_atom_in_ranges_from_the_fermi_level": {"−1.5 to 0 eV": 0.88, "−0.3 to 0 eV": 0.31, "0 to 0.3 eV": 0.21, "0 to 1.5 eV": 0.33}, "shares_at_the_fermi_level_percent": {"Ru 4d": 62, "Ge 4p": 14, "Ge 4s": 9, "Al 3p": 5, "the rest": 9}, "states_at_the_fermi_level_per_eV_per_atom_of_its_element": {"Ru 4d": 0.25, "Al 3p": 0.081, "Ge 4s": 0.05, "Ge 4p": 0.075}}, "ground_state": {"method": "r²SCAN", "program": "our DFT code", "energy_above_hull_meV_per_atom": 20, "magnetic_order": "none"}, "notes_on_the_results": {"notes": ["Within 1.5 eV of the Fermi level the density of states, per eV and atom and averaged over about 0.1 eV, is highest (1.44) at −1.30 eV. It stays above half of that from −2.83 to −0.48 eV, which reaches beyond those 1.5 eV. Within 1.5 eV of the Fermi level it is lowest (0.14) at +0.60 eV."]}, "run_times": {"this_property": ["Our DFT code, r²SCAN single point with density of states (8 atoms, 432 k-points, 2,904-point k-mesh for the density of states): 11 s on 16 vCPUs (AMD EPYC)."]}}